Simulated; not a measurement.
{"formula": "Rb6CdBr8", "space_group": "Fm-3m", "property": "refractive index and optical absorption", "method": {"name": "r²SCAN+rVV10 by independent particles, moved to HSE06's gap, without excitons, local fields, phonons or spin–orbit coupling", "program": "dft", "known_error": "In our tests on 54 crystals with direct gaps over 1.2 eV, it missed the refractive index measured below the gap by 3% on average, while Abbe numbers were about a quarter too high, and absorption near the edge was often only half the measured."}, "notes": ["The onsets rest on HSE06's gap, which is too narrow in such halides, and leave out excitons, which lower a real edge and so take back part of that error. In our tests on five, that gap lay from 1.5 eV under the measured edge of absorption to 0.3 above it.", "The remaining notes are on the crystal's structure and ground state.", "The gap of a halide in r²SCAN+rVV10 is typically 25 to 35% too narrow, by our tests."], "values": {"refractive_index_at_long_wavelengths": 1.62, "electronic_permittivity": 2.62, "refractive_index_at_589_nm": 1.65, "abbe_number": 33, "onset_of_direct_absorption_at_1_per_μm_eV": 4.76, "onset_above_band_gap_eV": 0.15, "onset_of_direct_absorption_at_10_per_μm_eV": 5.32, "direct_absorption_at_589_nm_per_μm": 0, "efficiency_of_an_ideal_solar_cell_0.5_μm_thick_by_direct_absorption_percent": 0.0}, "structure": {"cell": {"a": 13.507}, "sites": [["Rb", "24d", 0, 0.25, 0.25], ["Cd", "4a", 0, 0, 0], ["Br", "8c", 0.25, 0.25, 0.25], ["Br", "24e", 0.2091, 0, 0]], "relaxed_in": "r²SCAN+rVV10", "starting_structure": "a calculated one, made by putting other elements into a structure from the Materials Project or the Crystallography Open Database and relaxing it with the learned potential PET-OMat"}, "ground_state": {"method": "r²SCAN+rVV10", "program": "dft", "energy_above_hull_meV_per_atom": 37, "magnetic_order": "none"}, "notes_on_the_results": {"notes": ["Every transition is moved up by 0.67 eV, which makes the least direct gap 4.63 eV, as in HSE06. The band gap in HSE06 is 4.61 eV, and without phonons nothing is absorbed between the two.", "The transition across r²SCAN+rVV10's least direct gap, at Γ, is forbidden or nearly so: its Kane energy 2|p|²/m is under 0.01 eV. The first transition at that point whose mean Kane energy is 1 eV or more lies 0.11 eV higher.", "Up to 12 eV, the mean ε₂, smoothed by 0.1 eV, has 6 peaks, of which the lowest in energy and the most prominent are 1.1 at 5.6 eV, 2.1 at 6.7 eV, 4.5 at 8.5 eV and 3.6 at 10.2 eV.", "Spin–orbit coupling, which is left out, narrows the band gap by 0.10 eV, but hardly changes the least direct one."]}, "run_times": {"this_property": ["HSE06 single point with band energies (15 atoms, 2×2×2 k-mesh, bands at 1 k-point): 12 s on 16 vCPUs (AMD EPYC).", "r²SCAN+rVV10 single point with independent-particle optics (15 atoms, 3×3×3 k-mesh, 168 bands, k·p interpolation between the k-points): 68 s on 4 vCPUs (Intel Xeon).", "r²SCAN+rVV10 single point with independent-particle optics (15 atoms, 3×3×3 k-mesh, 1 k-point for the optics, 47 empty bands): 44 s on 4 vCPUs (Intel Xeon).", "Together these used 11 vCPU-minutes."]}}